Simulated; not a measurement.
{"series": "Fluorite oxides with 4 Ti on cation sites, in a cell of 32 formula units, stress-free", "what_changes": "the host", "about": "These values are gathered from the members' own records, and the series may have further members that aren't given here. A pair of members is compared in the methods that have both. The methods disagree on it if two put it in opposite orders, each by more than any stated margin, and it's otherwise too close to tell if one is within that margin. Signs are counted likewise. A percentage is null where the mean size is within the margin. Agreement between methods doesn't show that they're right.", "quantities": [{"quantity": "the monoclinic (P2₁/c) phase's energy over the polar phase's, in meV per formula unit", "methods_and_checks": ["DFT, from structures that the learned potential PET-MAD proposed. Each semilocal functional has its own relaxations, and any other method is a single point on those of r²SCAN+rVV10. The nearest checks against measurements follow, for r²SCAN+rVV10. The tetragonal phase's energy over the monoclinic's at 0 K, against the heats of that change in hot HfO2 and ZrO2: 28% too high on 2 values (mark 30%); the change is 98% off. This missed our marks. Whether the dopants with which one lab found a high remanent polarisation (Y, La, Sr, Ba, Nd, Sm and Er) favour polar over monoclinic HfO2, at 6.25%, more than those with a low one (Al, Ga, In, Mg, Co and Ni): 42 of 42 pairs go the right way. This met our marks. The order within either group wasn't tested. Which way HfO2's phases move with more Y, Sr, Ba, Mg or Ce, against experiment: 5 of 6 go the right way. This met our marks. The wrong one is Mg's."], "members": [{"member": "Hf0.5Zr0.5O2", "r²SCAN+rVV10": -44.3, "r²SCAN": -59.0, "PBEsol": -62.4, "LDA": -51.2, "HSE06": -69.3}, {"member": "HfO2", "r²SCAN+rVV10": -51.5, "r²SCAN": -67.5, "PBEsol": -68.1, "LDA": -57.6, "HSE06": -75.7}, {"member": "ZrO2", "r²SCAN+rVV10": -38.7, "r²SCAN": -51.9, "PBEsol": -58.0, "LDA": -46.2, "HSE06": -63.6}], "agreement": {"margin": 2.0, "all methods": {"on_each_member's_sign": {"agree": 3, "disagree": 0}, "on_each_pair's_order": {"agree": 3, "disagree": 0}}, "r²SCAN against r²SCAN+rVV10": {"on_each_member's_sign": {"agree": 3, "disagree": 0}, "on_each_pair's_order": {"agree": 3, "disagree": 0}, "mean_difference": -14.6, "mean_absolute_difference_as_percent_of_the_mean_size": 32.6, "mean_absolute_difference_in_changes_between_members_as_percent_of_their_mean_size": 21.9}, "PBEsol against r²SCAN+rVV10": {"on_each_member's_sign": {"agree": 3, "disagree": 0}, "on_each_pair's_order": {"agree": 3, "disagree": 0}, "mean_difference": -18.0, "mean_absolute_difference_as_percent_of_the_mean_size": 40.1, "mean_absolute_difference_in_changes_between_members_as_percent_of_their_mean_size": 21.1}, "LDA against r²SCAN+rVV10": {"on_each_member's_sign": {"agree": 3, "disagree": 0}, "on_each_pair's_order": {"agree": 3, "disagree": 0}, "mean_difference": -6.83, "mean_absolute_difference_as_percent_of_the_mean_size": 15.2, "mean_absolute_difference_in_changes_between_members_as_percent_of_their_mean_size": 10.9}, "HSE06 against r²SCAN+rVV10": {"on_each_member's_sign": {"agree": 3, "disagree": 0}, "on_each_pair's_order": {"agree": 3, "disagree": 0}, "mean_difference": -24.7, "mean_absolute_difference_as_percent_of_the_mean_size": 55.1, "mean_absolute_difference_in_changes_between_members_as_percent_of_their_mean_size": 6.2}}}, {"quantity": "the tetragonal (P4₂/nmc) phase's energy over the polar phase's, in meV per formula unit", "methods_and_checks": ["DFT, from structures that the learned potential PET-MAD proposed. Each semilocal functional has its own relaxations, and any other method is a single point on those of r²SCAN+rVV10. The nearest checks against measurements follow, for r²SCAN+rVV10. The tetragonal phase's energy over the monoclinic's at 0 K, against the heats of that change in hot HfO2 and ZrO2: 28% too high on 2 values (mark 30%); the change is 98% off. This missed our marks. Whether the dopants with which one lab found a high remanent polarisation (Y, La, Sr, Ba, Nd, Sm and Er) favour polar over monoclinic HfO2, at 6.25%, more than those with a low one (Al, Ga, In, Mg, Co and Ni): 42 of 42 pairs go the right way. This met our marks. The order within either group wasn't tested. Which way HfO2's phases move with more Y, Sr, Ba, Mg or Ce, against experiment: 5 of 6 go the right way. This met our marks. The wrong one is Mg's."], "members": [{"member": "Hf0.5Zr0.5O2", "note": "Its own record lists a doubt. The cell that is listed as tetragonal is so only on average. It has distorted with the cell's own period, and only 68% of the Hf and Zr that could have eight bonds keep them. An undistorted tetragonal phase would lie higher. In r²SCAN, the tetragonal phase relaxed to a structure nearer to the polar phase.", "r²SCAN+rVV10": 25.5, "PBEsol": 25.5, "LDA": 28.6, "HSE06": 14.6}, {"member": "HfO2", "note": "Its own record lists a doubt. The cell that is listed as tetragonal is so only on average. It has distorted with the cell's own period, and only 61% of the Hf and Zr that could have eight bonds keep them. An undistorted tetragonal phase would lie higher.", "r²SCAN+rVV10": 40.6, "r²SCAN": 33.6, "PBEsol": 37.6, "LDA": 40.4, "HSE06": 24.9}, {"member": "ZrO2", "r²SCAN+rVV10": 7.0, "r²SCAN": 5.9, "PBEsol": 10.1, "LDA": 7.9, "HSE06": 3.4}], "agreement": {"margin": 2.0, "all methods": {"on_each_member's_sign": {"agree": 3, "disagree": 0}, "on_each_pair's_order": {"agree": 3, "disagree": 0}}, "PBEsol against r²SCAN+rVV10": {"on_each_member's_sign": {"agree": 3, "disagree": 0}, "on_each_pair's_order": {"agree": 3, "disagree": 0}, "mean_difference": 0.0333, "mean_absolute_difference_as_percent_of_the_mean_size": 8.3, "mean_absolute_difference_in_changes_between_members_as_percent_of_their_mean_size": 18.2}, "LDA against r²SCAN+rVV10": {"on_each_member's_sign": {"agree": 3, "disagree": 0}, "on_each_pair's_order": {"agree": 3, "disagree": 0}, "mean_difference": 1.27, "mean_absolute_difference_as_percent_of_the_mean_size": 5.7, "mean_absolute_difference_in_changes_between_members_as_percent_of_their_mean_size": 9.8}, "HSE06 against r²SCAN+rVV10": {"on_each_member's_sign": {"agree": 3, "disagree": 0}, "on_each_pair's_order": {"agree": 3, "disagree": 0}, "mean_difference": -10.1, "mean_absolute_difference_as_percent_of_the_mean_size": 41.3, "mean_absolute_difference_in_changes_between_members_as_percent_of_their_mean_size": 36.0}, "r²SCAN against r²SCAN+rVV10": {"on_each_member's_sign": {"agree": 2, "disagree": 0}, "on_each_pair's_order": {"agree": 1, "disagree": 0}, "mean_difference": -4.05, "mean_absolute_difference_as_percent_of_the_mean_size": 17.0, "mean_absolute_difference_in_changes_between_members_as_percent_of_their_mean_size": 17.6}}}, {"quantity": "the polar phase's gap, in eV", "methods_and_checks": ["DFT, from structures that the learned potential PET-MAD proposed. Each semilocal functional has its own relaxations, and any other method is a single point on those of r²SCAN+rVV10. The gap counts a defect's level. The nearest checks against measurements follow. The HSE06 gap, against a film of Hf0.5Zr0.5O2: 6% too high on 1 value (mark 10%). This met our marks."], "members": [{"member": "Hf0.5Zr0.5O2", "r²SCAN+rVV10": 3.33, "r²SCAN": 3.34, "PBEsol": 2.95, "LDA": 2.97, "HSE06": 4.6}, {"member": "HfO2", "r²SCAN+rVV10": 3.3, "r²SCAN": 3.3, "PBEsol": 2.92, "LDA": 2.95, "HSE06": 4.59}, {"member": "ZrO2", "r²SCAN+rVV10": 3.34, "r²SCAN": 3.37, "PBEsol": 2.94, "LDA": 2.96, "HSE06": 4.6}], "agreement": {"margin": 0.03, "all methods": {"on_each_member's_sign": {"agree": 3, "disagree": 0}, "on_each_pair's_order": {"agree": 0, "disagree": 0, "too_close_to_tell": 3}}, "r²SCAN against r²SCAN+rVV10": {"on_each_member's_sign": {"agree": 3, "disagree": 0}, "on_each_pair's_order": {"agree": 1, "disagree": 0, "too_close_to_tell": 2}, "mean_difference": 0.0133, "mean_absolute_difference_as_percent_of_the_mean_size": 0.4, "mean_absolute_difference_in_changes_between_members_as_percent_of_their_mean_size": null}, "PBEsol against r²SCAN+rVV10": {"on_each_member's_sign": {"agree": 3, "disagree": 0}, "on_each_pair's_order": {"agree": 0, "disagree": 0, "too_close_to_tell": 3}, "mean_difference": -0.387, "mean_absolute_difference_as_percent_of_the_mean_size": 11.6, "mean_absolute_difference_in_changes_between_members_as_percent_of_their_mean_size": null}, "LDA against r²SCAN+rVV10": {"on_each_member's_sign": {"agree": 3, "disagree": 0}, "on_each_pair's_order": {"agree": 0, "disagree": 0, "too_close_to_tell": 3}, "mean_difference": -0.363, "mean_absolute_difference_as_percent_of_the_mean_size": 10.9, "mean_absolute_difference_in_changes_between_members_as_percent_of_their_mean_size": null}, "HSE06 against r²SCAN+rVV10": {"on_each_member's_sign": {"agree": 3, "disagree": 0}, "on_each_pair's_order": {"agree": 0, "disagree": 0, "too_close_to_tell": 3}, "mean_difference": 1.27, "mean_absolute_difference_as_percent_of_the_mean_size": 38.3, "mean_absolute_difference_in_changes_between_members_as_percent_of_their_mean_size": null}}}, {"quantity": "the barrier to uniform reversal by the tetragonal structure, in meV per formula unit", "methods_and_checks": ["DFT, from structures that the learned potential PET-MAD proposed. Each semilocal functional has its own relaxations, and any other method is a single point on those of r²SCAN+rVV10. A barrier is its top over the starting state, so it leaves out the larger climb from any lower structure on the way. Barriers have no measured values. The nearest checks against measurements follow, for r²SCAN+rVV10. The steepest slope of a uniform reversal's energy against its polarisation, on the route where it's least, against the coercive fields along c of (111) HfO2 films with Ce, Y or Zr: 7.7 times as large on 5 values (mark 50%). This missed our marks. Films switch by nuclei and moving walls."], "members": [{"member": "Hf0.5Zr0.5O2", "note": "Its own record lists a doubt. In r²SCAN the band by the tetragonal structure turns sharply at its highest image, which thus wasn't climbing when the band ended. So that barrier is only that image's height, and may be no saddle's.", "r²SCAN+rVV10": 51.4, "r²SCAN": 46.7, "PBEsol": 50.3, "LDA": 56.2, "HSE06": 43.6}, {"member": "HfO2", "r²SCAN+rVV10": 68.4, "r²SCAN": 60.5, "PBEsol": 64.5, "LDA": 70.1, "HSE06": 56.3}, {"member": "ZrO2", "r²SCAN+rVV10": 37.5, "r²SCAN": 33.8, "PBEsol": 38.4, "LDA": 41.4, "HSE06": 34.3}], "agreement": {"margin": 2.0, "all methods": {"on_each_member's_sign": {"agree": 3, "disagree": 0}, "on_each_pair's_order": {"agree": 3, "disagree": 0}}, "r²SCAN against r²SCAN+rVV10": {"on_each_member's_sign": {"agree": 3, "disagree": 0}, "on_each_pair's_order": {"agree": 3, "disagree": 0}, "mean_difference": -5.43, "mean_absolute_difference_as_percent_of_the_mean_size": 10.4, "mean_absolute_difference_in_changes_between_members_as_percent_of_their_mean_size": 13.6}, "PBEsol against r²SCAN+rVV10": {"on_each_member's_sign": {"agree": 3, "disagree": 0}, "on_each_pair's_order": {"agree": 3, "disagree": 0}, "mean_difference": -1.37, "mean_absolute_difference_as_percent_of_the_mean_size": 3.8, "mean_absolute_difference_in_changes_between_members_as_percent_of_their_mean_size": 15.5}, "LDA against r²SCAN+rVV10": {"on_each_member's_sign": {"agree": 3, "disagree": 0}, "on_each_pair's_order": {"agree": 3, "disagree": 0}, "mean_difference": 3.47, "mean_absolute_difference_as_percent_of_the_mean_size": 6.6, "mean_absolute_difference_in_changes_between_members_as_percent_of_their_mean_size": 10.0}, "HSE06 against r²SCAN+rVV10": {"on_each_member's_sign": {"agree": 3, "disagree": 0}, "on_each_pair's_order": {"agree": 3, "disagree": 0}, "mean_difference": -7.7, "mean_absolute_difference_as_percent_of_the_mean_size": 14.7, "mean_absolute_difference_in_changes_between_members_as_percent_of_their_mean_size": 28.8}}}, {"quantity": "the barrier to uniform reversal across the cation planes, in meV per formula unit", "methods_and_checks": ["DFT, from structures that the learned potential PET-MAD proposed. Each semilocal functional has its own relaxations, and any other method is a single point on those of r²SCAN+rVV10. A barrier is its top over the starting state, so it leaves out the larger climb from any lower structure on the way. Barriers have no measured values. The nearest checks against measurements follow, for r²SCAN+rVV10. The steepest slope of a uniform reversal's energy against its polarisation, on the route where it's least, against the coercive fields along c of (111) HfO2 films with Ce, Y or Zr: 7.7 times as large on 5 values (mark 50%). This missed our marks. Films switch by nuclei and moving walls."], "members": [{"member": "Hf0.5Zr0.5O2", "r²SCAN+rVV10": 118.4, "r²SCAN": 131.9, "PBEsol": 119.4, "LDA": 115.9, "HSE06": 146.6}, {"member": "HfO2", "r²SCAN+rVV10": 134.8, "r²SCAN": 147.5, "PBEsol": 134.7, "LDA": 131.8, "HSE06": 160.7}, {"member": "ZrO2", "r²SCAN+rVV10": 101.6, "r²SCAN": 116.3, "PBEsol": 104.0, "LDA": 99.5, "HSE06": 133.3}], "agreement": {"margin": 2.0, "all methods": {"on_each_member's_sign": {"agree": 3, "disagree": 0}, "on_each_pair's_order": {"agree": 3, "disagree": 0}}, "r²SCAN against r²SCAN+rVV10": {"on_each_member's_sign": {"agree": 3, "disagree": 0}, "on_each_pair's_order": {"agree": 3, "disagree": 0}, "mean_difference": 13.6, "mean_absolute_difference_as_percent_of_the_mean_size": 11.5, "mean_absolute_difference_in_changes_between_members_as_percent_of_their_mean_size": 6.0}, "PBEsol against r²SCAN+rVV10": {"on_each_member's_sign": {"agree": 3, "disagree": 0}, "on_each_pair's_order": {"agree": 3, "disagree": 0}, "mean_difference": 1.1, "mean_absolute_difference_as_percent_of_the_mean_size": 1.0, "mean_absolute_difference_in_changes_between_members_as_percent_of_their_mean_size": 7.5}, "LDA against r²SCAN+rVV10": {"on_each_member's_sign": {"agree": 3, "disagree": 0}, "on_each_pair's_order": {"agree": 3, "disagree": 0}, "mean_difference": -2.53, "mean_absolute_difference_as_percent_of_the_mean_size": 2.1, "mean_absolute_difference_in_changes_between_members_as_percent_of_their_mean_size": 2.7}, "HSE06 against r²SCAN+rVV10": {"on_each_member's_sign": {"agree": 3, "disagree": 0}, "on_each_pair's_order": {"agree": 3, "disagree": 0}, "mean_difference": 28.6, "mean_absolute_difference_as_percent_of_the_mean_size": 24.2, "mean_absolute_difference_in_changes_between_members_as_percent_of_their_mean_size": 17.5}}}, {"quantity": "the barrier on the lowest free path found, in meV per formula unit", "methods_and_checks": ["DFT, from structures that the learned potential PET-MAD proposed. Each semilocal functional has its own relaxations, and any other method is a single point on those of r²SCAN+rVV10. A barrier is its top over the starting state, so it leaves out the larger climb from any lower structure on the way. On a free path the rows of atoms needn't reverse in step, so its barrier depends on the cell's size. The main method is r²SCAN+rVV10. The other methods have only the saddle that is highest in the main one. Barriers have no measured values. The nearest checks against measurements follow, for r²SCAN+rVV10. The steepest slope of a uniform reversal's energy against its polarisation, on the route where it's least, against the coercive fields along c of (111) HfO2 films with Ce, Y or Zr: 7.7 times as large on 5 values (mark 50%). This missed our marks. Films switch by nuclei and moving walls."], "members": [{"member": "Hf0.5Zr0.5O2", "note": "Its own record lists a doubt. On the free path HSE06 has only a point at the r²SCAN+rVV10 top, and is much lower there. Its own top may lie elsewhere on that path and be higher. The free path's top lies at 0.78 eV a cell in PET-MAD and 1.01 in r²SCAN+rVV10, where an atom has moved 0.61 Å from the path. So the search is a poor guide here, and it wasn't tested that this saddle still joins the two states.", "r²SCAN": 23.6, "PBEsol": 32.3, "LDA": 38.3}, {"member": "HfO2", "note": "Its own record lists a doubt. The structure found as the free path's top lies no higher than an end of its path in HSE06 (-2.5 meV per formula unit), so it's no top there, and isn't given as a barrier. The free path's top lies at 0.58 eV a cell in PET-MAD and 1.39 in r²SCAN+rVV10, where an atom has moved 0.14 Å from the path. So the search is a poor guide here, and it wasn't tested that this saddle still joins the two states.", "r²SCAN+rVV10": 43.3, "r²SCAN": 19.0, "PBEsol": 44.5, "LDA": 47.7}, {"member": "ZrO2", "note": "Its own record lists a doubt. On the free path HSE06 has only a point at the r²SCAN+rVV10 top, and is much lower there. Its own top may lie elsewhere on that path and be higher.", "r²SCAN": 11.7, "PBEsol": 19.1, "LDA": 24.8, "HSE06": 7.0}]}, {"quantity": "the polarisation that reverses by the tetragonal structure, in μC/cm²", "methods_and_checks": ["DFT, from structures that the learned potential PET-MAD proposed. Each semilocal functional has its own relaxations, and any other method is a single point on those of r²SCAN+rVV10. The nearest checks against measurements follow, for r²SCAN+rVV10. The polarisation by the tetragonal route, against spontaneous ones inferred from Y-doped HfO2 films: 12% off on 3 values (mark 20%). This met our marks. That polarisation, against √3 times the remanent one of (111) HfO2 films with Ce, Y or Zr: 2.1 times as large on 5 values (mark 20%); the changes are 46% off; 2 of 2 go the right way. This missed our marks. A remanent value counts only the part of a film that is polar and switches."], "members": [{"member": "Hf0.5Zr0.5O2", "r²SCAN+rVV10": 53.6, "r²SCAN": 49.4, "PBEsol": 54.5, "LDA": 58.2}, {"member": "HfO2", "r²SCAN+rVV10": 54.6, "r²SCAN": 51.1, "PBEsol": 55.2, "LDA": 58.6}, {"member": "ZrO2", "r²SCAN+rVV10": 52.1, "r²SCAN": 46.9, "PBEsol": 53.8, "LDA": 57.6}], "agreement": {"margin": 0.3, "all methods": {"on_each_member's_sign": {"agree": 3, "disagree": 0}, "on_each_pair's_order": {"agree": 3, "disagree": 0}}, "r²SCAN against r²SCAN+rVV10": {"on_each_member's_sign": {"agree": 3, "disagree": 0}, "on_each_pair's_order": {"agree": 3, "disagree": 0}, "mean_difference": -4.3, "mean_absolute_difference_as_percent_of_the_mean_size": 8.0, "mean_absolute_difference_in_changes_between_members_as_percent_of_their_mean_size": 68.0}, "PBEsol against r²SCAN+rVV10": {"on_each_member's_sign": {"agree": 3, "disagree": 0}, "on_each_pair's_order": {"agree": 3, "disagree": 0}, "mean_difference": 1.07, "mean_absolute_difference_as_percent_of_the_mean_size": 2.0, "mean_absolute_difference_in_changes_between_members_as_percent_of_their_mean_size": 44.0}, "LDA against r²SCAN+rVV10": {"on_each_member's_sign": {"agree": 3, "disagree": 0}, "on_each_pair's_order": {"agree": 3, "disagree": 0}, "mean_difference": 4.7, "mean_absolute_difference_as_percent_of_the_mean_size": 8.8, "mean_absolute_difference_in_changes_between_members_as_percent_of_their_mean_size": 60.0}}}, {"quantity": "the polarisation that reverses across the cation planes, in μC/cm²", "methods_and_checks": ["DFT, from structures that the learned potential PET-MAD proposed. Each semilocal functional has its own relaxations, and any other method is a single point on those of r²SCAN+rVV10. The nearest checks against measurements follow, for r²SCAN+rVV10. The polarisation by the tetragonal route, against spontaneous ones inferred from Y-doped HfO2 films: 12% off on 3 values (mark 20%). This met our marks. That polarisation, against √3 times the remanent one of (111) HfO2 films with Ce, Y or Zr: 2.1 times as large on 5 values (mark 20%); the changes are 46% off; 2 of 2 go the right way. This missed our marks. A remanent value counts only the part of a film that is polar and switches."], "members": [{"member": "Hf0.5Zr0.5O2", "r²SCAN+rVV10": 69.6, "r²SCAN": 73.4, "PBEsol": 69.0, "LDA": 67.3}, {"member": "HfO2", "r²SCAN+rVV10": 69.5, "r²SCAN": 72.4, "PBEsol": 69.0, "LDA": 67.6}, {"member": "ZrO2", "r²SCAN+rVV10": 70.5, "r²SCAN": 76.7, "PBEsol": 69.3, "LDA": 67.2}], "agreement": {"margin": 0.3, "all methods": {"on_each_member's_sign": {"agree": 3, "disagree": 0}, "on_each_pair's_order": {"agree": 0, "disagree": 1, "too_close_to_tell": 2}}, "r²SCAN against r²SCAN+rVV10": {"on_each_member's_sign": {"agree": 3, "disagree": 0}, "on_each_pair's_order": {"agree": 2, "disagree": 0, "too_close_to_tell": 1}, "mean_difference": 4.3, "mean_absolute_difference_as_percent_of_the_mean_size": 6.2, "mean_absolute_difference_in_changes_between_members_as_percent_of_their_mean_size": 330.0}, "PBEsol against r²SCAN+rVV10": {"on_each_member's_sign": {"agree": 3, "disagree": 0}, "on_each_pair's_order": {"agree": 0, "disagree": 0, "too_close_to_tell": 3}, "mean_difference": -0.767, "mean_absolute_difference_as_percent_of_the_mean_size": 1.1, "mean_absolute_difference_in_changes_between_members_as_percent_of_their_mean_size": 70.0}, "LDA against r²SCAN+rVV10": {"on_each_member's_sign": {"agree": 3, "disagree": 0}, "on_each_pair's_order": {"agree": 0, "disagree": 1, "too_close_to_tell": 2}, "mean_difference": -2.5, "mean_absolute_difference_as_percent_of_the_mean_size": 3.6, "mean_absolute_difference_in_changes_between_members_as_percent_of_their_mean_size": 140.0}}}]}